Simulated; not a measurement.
{"series": "O between Ru(0001) and RuAl(110)", "what_changes": "its amount", "about": "These values are gathered from the members' own records, and the series may have further members that aren't given here. A pair of members is compared in the methods that have both. The methods disagree on it if two put it in opposite orders, each by more than any stated margin, and it's otherwise too close to tell if one is within that margin. Signs are counted likewise. A percentage is null where the mean size is within the margin. Agreement between methods doesn't show that they're right.", "quantities": [{"quantity": "the specific resistance at 300 K, in fΩ m²", "methods_and_checks": ["Landauer transmission at zero bias between perfect leads, by plane-wave DFT, with every method on one structure. The value is 1/G − (1/G₁ + 1/G₂)/2, where G₁ and G₂ are the ballistic conductances of the two leads alone. A join with foreign atoms is in the lowest form that was found with the conductors' faces free to rearrange, and not as a process would leave it. Leads of one conductor are aligned or twinned, so their clean join has no ordinary grain boundary and little or no resistance, whereas two conductors' has its own. Its values can differ twofold between nearly tied forms, or between repeats. This method missed its lab check. On sharp joins of 27 pairs of elemental metals, the main method differed from the resistances measured in cold, mostly sputtered multilayers by a factor of 1.8 on average, with 16 too high, and several off by over threefold. A magnet counted by a quarter of the sum of its two spins' resistances. Without the 4 pairs that mix most in those samples the mean factor was 1.6. Where two pairs' measurements differ by over 75%, it ordered them rightly 83% of the time. Through a layer of h-BN it was many orders of magnitude under the one measurement, whose transferred sheet may not have been in clean contact. We found no usable measurement for a conducting liner, a residue or a compound's join."], "members": [{"member": "about 3 O atoms per nm²", "note": "It has 3.1 per nm². 15:8 cells of Ru:RuAl, with their closest rows 0° apart and strains of up to 2.0%. From the bottom up, the repeat's layers of atoms around the O are 15 Ru / 15 Ru / 7 Al + 7 Ru + 3 O / 8 Al + 8 Ru, with 2.1, 2.2 and 2.2 Å between their mean heights. The plane there that the fewest bonds between the leads' atoms cross has 67% as many as in the lower crystal, counting a bond as fading from 2.72 to 3.04 Å. Other forms, in r²SCAN: 1.42 (0.06 J/m² higher) and 1.35 (0.06 J/m² higher).", "r²SCAN": 1.35, "PBEsol": 1.3, "LAK": 1.41}, {"member": "about 7.5 O atoms per nm²", "note": "It has 7.2 per nm². 15:8 cells of Ru:RuAl, with their closest rows 0° apart and strains of up to 2.0%. From the bottom up, the repeat's layers of atoms around the O are 15 Ru / 7 Al + 7 O + 7 Ru (over 1.4 Å) / 8 Al + 8 Ru / 8 Al + 8 Ru, with 2.4, 2.2 and 2.1 Å between their mean heights. The plane there that the fewest bonds between the leads' atoms cross has 36% as many as in the lower crystal, counting a bond as fading from 2.72 to 3.04 Å. r²SCAN's resistance is with spin, and with moments of up to 0.5 μB at or near the join. Without spin the same structure has 1.72 fΩ m² (5% less). PBEsol and LDA lost those moments, which may be an artefact of r²SCAN, so the value without spin is the one to compare across methods. In PBEsol and LDA: some or all of the moments that the run started with faded. The largest moment between the leads is 0.5 μB in r²SCAN, 0.0 μB in PBEsol and 0.0 μB in LDA. Other forms, in r²SCAN: 1.72 (0.03 J/m² higher, and with no moments) and 1.75 (0.04 J/m² higher).", "r²SCAN": 1.82, "PBEsol": 1.61, "LDA": 1.6}, {"member": "about 15 O atoms per nm²", "note": "It has 14.3 per nm². 15:8 cells of Ru:RuAl, with their closest rows 0° apart and strains of up to 2.0%. From the bottom up, the repeat's layers of atoms around the O are 15 Ru / 15 Ru / 7 O + 6 Ru + 2 Al (over 0.6 Å) / 7 Al / 7 O + 6 Ru + 2 Al / 8 Al + 8 Ru / 8 Al + 8 Ru, with 2.1, 2.1, 1.0, 1.1, 2.1 and 2.2 Å between their mean heights. The plane there that the fewest bonds between the leads' atoms cross has 49% as many as in the lower crystal, counting a bond as fading from 2.72 to 3.04 Å. r²SCAN's resistance is with spin, and with moments of up to 0.7 μB at or near the join. Without spin the same structure has 2.37 fΩ m² (within 1%). PBEsol and LDA lost those moments, which may be an artefact of r²SCAN, so the value without spin is the one to compare across methods. In r²SCAN, PBEsol and LDA: a crystal's potential in the slab strays from its bulk's by over 0.15 eV somewhere, so the slab may be too short. In PBEsol and LDA: some or all of the moments that the run started with faded. The largest moment between the leads is 0.7 μB in r²SCAN, 0.0 μB in PBEsol and 0.0 μB in LDA. Other forms, in r²SCAN: 2.34 (0.01 J/m² higher) and 2.26 (0.03 J/m² higher).", "r²SCAN": 2.39, "PBEsol": 2.26, "LDA": 2.24}], "agreement": {"margin": 0.02, "all methods": {"on_each_member's_sign": {"agree": 3, "disagree": 0}, "on_each_pair's_order": {"agree": 3, "disagree": 0}}, "PBEsol against r²SCAN": {"on_each_member's_sign": {"agree": 3, "disagree": 0}, "on_each_pair's_order": {"agree": 3, "disagree": 0}, "mean_difference": -0.13, "mean_absolute_difference_as_percent_of_the_mean_size": 7.0, "mean_absolute_difference_in_changes_between_members_as_percent_of_their_mean_size": 15.4}, "LDA against r²SCAN": {"on_each_member's_sign": {"agree": 2, "disagree": 0}, "on_each_pair's_order": {"agree": 1, "disagree": 0}, "mean_difference": -0.185, "mean_absolute_difference_as_percent_of_the_mean_size": 8.8, "mean_absolute_difference_in_changes_between_members_as_percent_of_their_mean_size": 12.3}}}, {"quantity": "the least work of separation that was found, with the foreign atoms free to take either face, in J/m²", "methods_and_checks": ["Plane-wave DFT, at 0 K, with the other methods as single points. A join with foreign atoms is in the lowest form that was found with the conductors' faces free to rearrange, and not as a process would leave it. Leads of one conductor are aligned or twinned, so their clean join has no ordinary grain boundary and little or no resistance, whereas two conductors' has its own. Its values can differ twofold between nearly tied forms, or between repeats. The work of separation is the least that was found for a cut at the join, with the foreign atoms free to take any place on either face, so a fast crack may need more. The leads' atoms only relax after each such move, though that can rebuild a face. None comes from or goes to the bulk on parting, so the faces keep any vacancies of the join. Works of adhesion missed our lab check, on 12 similar pairs, nearly all with Cu. Clean cells at 0 K differed from the measurements, most of which were made hot, by 99% of their size on average (10 too high)."], "members": [{"member": "about 3 O atoms per nm²", "note": "It has 3.1 per nm². 15:8 cells of Ru:RuAl, with their closest rows 0° apart and strains of up to 2.0%. From the bottom up, the repeat's layers of atoms around the O are 15 Ru / 15 Ru / 7 Al + 7 Ru + 3 O / 8 Al + 8 Ru, with 2.1, 2.2 and 2.2 Å between their mean heights. The plane there that the fewest bonds between the leads' atoms cross has 67% as many as in the lower crystal, counting a bond as fading from 2.72 to 3.04 Å. On parting, 1 Al of the leads moved by over 1 Å (up to 1.1), and the work includes whatever that rebuilding gains.", "r²SCAN": 3.49, "PBEsol": 3.66, "RPBE": 2.81}, {"member": "about 7.5 O atoms per nm²", "note": "It has 7.2 per nm². 15:8 cells of Ru:RuAl, with their closest rows 0° apart and strains of up to 2.0%. From the bottom up, the repeat's layers of atoms around the O are 15 Ru / 7 Al + 7 O + 7 Ru (over 1.4 Å) / 8 Al + 8 Ru / 8 Al + 8 Ru, with 2.4, 2.2 and 2.1 Å between their mean heights. The plane there that the fewest bonds between the leads' atoms cross has 36% as many as in the lower crystal, counting a bond as fading from 2.72 to 3.04 Å. On parting, 1 Al of the leads moved by over 1 Å (up to 3.5), and the work includes whatever that rebuilding gains.", "r²SCAN": 2.42, "PBEsol": 2.67, "RPBE": 1.8}, {"member": "about 15 O atoms per nm²", "note": "It has 14.3 per nm². 15:8 cells of Ru:RuAl, with their closest rows 0° apart and strains of up to 2.0%. From the bottom up, the repeat's layers of atoms around the O are 15 Ru / 15 Ru / 7 O + 6 Ru + 2 Al (over 0.6 Å) / 7 Al / 7 O + 6 Ru + 2 Al / 8 Al + 8 Ru / 8 Al + 8 Ru, with 2.1, 2.1, 1.0, 1.1, 2.1 and 2.2 Å between their mean heights. The plane there that the fewest bonds between the leads' atoms cross has 49% as many as in the lower crystal, counting a bond as fading from 2.72 to 3.04 Å.", "r²SCAN": 2.99, "PBEsol": 3.11, "RPBE": 2.25}], "agreement": {"margin": 0.05, "all methods": {"on_each_member's_sign": {"agree": 3, "disagree": 0}, "on_each_pair's_order": {"agree": 3, "disagree": 0}}, "PBEsol against r²SCAN": {"on_each_member's_sign": {"agree": 3, "disagree": 0}, "on_each_pair's_order": {"agree": 3, "disagree": 0}, "mean_difference": 0.18, "mean_absolute_difference_as_percent_of_the_mean_size": 6.1, "mean_absolute_difference_in_changes_between_members_as_percent_of_their_mean_size": 12.1}, "RPBE against r²SCAN": {"on_each_member's_sign": {"agree": 3, "disagree": 0}, "on_each_pair's_order": {"agree": 3, "disagree": 0}, "mean_difference": -0.68, "mean_absolute_difference_as_percent_of_the_mean_size": 22.9, "mean_absolute_difference_in_changes_between_members_as_percent_of_their_mean_size": 11.2}}}]}